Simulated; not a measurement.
{"formula": "CsCdScO3", "space_group": "Cmcm", "property": "spin–orbit splittings at the band edges", "method": {"name": "r²SCAN with spin–orbit coupling", "program": "dft", "known_error": "In our tests on 11 semiconductors with no atom heavier than tellurium, r²SCAN's split-off energies were typically 5% under the measured ones (in Carrier and Wei, arXiv:cond-mat/0403409), while its gaps are usually too narrow, and its spin splittings have had only one test against measurement (Sakano et al., arXiv:1205.3005)."}, "notes": ["The bands, and so the gap, were made self-consistent with spin–orbit coupling, with no atom moved.", "The crystal has an inversion, which with time reversal keeps every level twofold, so no band's spins are split.", "Coordinates of k are in the reciprocal axes of the conventional cell.", "The remaining notes are on the crystal's structure and ground state.", "The gap in r²SCAN is typically 20 to 30% too narrow, by our tests."], "structure": {"cell": {"a": 5.956, "b": 11.176, "c": 5.93}, "sites": [["Cs", "4c", 0, 0.2428, 0.25], ["Cd", "4c", 0, 0.926, 0.25], ["Sc", "4c", 0, 0.5587, 0.25], ["O", "4c", 0, 0.7305, 0.25], ["O", "8e", 0.2683, 0, 0]], "relaxed_in": "r²SCAN", "starting_structure": "a calculated one from the Alexandria database"}, "values": {"r²SCAN_gap_without_the_coupling_eV": 3.07, "r²SCAN_gap_with_the_coupling_eV": 3.07, "valence_top_at": "near k = (0, 1, 0.17)", "conduction_bottom_at": "Γ", "valence_spin_splitting_meV": 0, "valence_spin_splitting_coefficient_α_eV_Å": 0, "conduction_spin_splitting_meV": 0, "conduction_spin_splitting_coefficient_α_eV_Å": 0}, "ground_state": {"method": "r²SCAN", "program": "dft", "energy_above_hull_meV_per_atom": 10, "magnetic_order": "none"}, "notes_on_the_results": {"notes": ["Without the coupling, neither edge is a threefold level that lies clear of the other bands, so no split-off energy is given."]}, "run_times": {"this_property": ["r²SCAN+SOC single point with band energies (12 atoms, 48 k-points, with a search for the band edges over many further k-points): 22 s on 16 vCPUs (Intel Xeon)."]}}